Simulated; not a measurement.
{"series": "Ru(CH2C(CH)CH2)(CO)3* → Ru(CO)3* + CH2C(CH)CH2*, on the clean faces of conductors", "what_changes": "the face", "about": "These values are gathered from the members' own records, and the series may have further members that aren't given here. A pair of members is compared in the methods that have both. The methods disagree on it if two put it in opposite orders, each by more than any stated margin, and it's otherwise too close to tell if one is within that margin. Signs are counted likewise. A percentage is null where the mean size is within the margin. Agreement between methods doesn't show that they're right.", "quantities": [{"quantity": "the reaction's energy, in eV", "methods_and_checks": ["Plane-wave PAW DFT. rev-vdW-DF2 made the structures and vibrations, from starts that learned potentials proposed, and r²SCAN+rVV10, optB88-vdW and RPBE are single points on those structures. optB88-vdW is close kin to rev-vdW-DF2, so their agreement shows little, and RPBE has no dispersion, so it binds large fragments too weakly. A star marks what is adsorbed. Each fragment is alone in its cell on a clean face, where a film that grows is crowded and rough. Energies are electronic, with no zero-point energy unless they say so. Against 9 binding energies of H, O and small molecules on Ru, Rh and Ir, derived from measurements, the mean absolute error was 0.33 eV (29% of the mean size) in rev-vdW-DF2, 0.49 (43%) in r²SCAN+rVV10, 0.33 (29%) in optB88-vdW and 0.29 (25%) in RPBE. In rev-vdW-DF2, all of them were too strong. RPBE's error is mostly that of NH₃ and two alkanes, which it binds too weakly or not at all. In rev-vdW-DF2, 7 differences between them of over 0.2 eV (0.61 on average) were 25% off, and 100% had the right sign. So rev-vdW-DF2 missed our pass mark (0.2 eV and 25%, with differences under 50% off and 85% right in sign). Trends between faces are barely tested. No measured case had a halogen, a precursor or a large ligand, or was on Mo or a compound. In all 26 whole reactions that were checked against tabulated enthalpies (of metal halides, carbonyls and RuO₄), all four methods put the way from the gaseous precursor to the film too far uphill, by a mean 1.6 to 1.9 eV a molecule (47% to 57% of the mean size). Their spread doesn't show this error, and how it's shared among the steps is unknown."], "members": [{"member": "CsCl-type RuSi(110)", "rev-vdW-DF2": -0.07, "r²SCAN+rVV10": -0.08, "optB88-vdW": 0.01, "RPBE": -0.2}, {"member": "Ru(0001)", "note": "Ru(CH2C(CH)CH2)(CO)3* has a ligand that touches its Ru only by another atom than the usual C, which is 2.76 Å away. Ru(CO)3* has a ligand that touches its Ru only by another atom than the usual C, which is 2.60 Å away.", "rev-vdW-DF2": -0.03, "r²SCAN+rVV10": -0.03, "optB88-vdW": -0.05, "RPBE": -0.11}, {"member": "Ru(10-11)", "note": "Ru(CO)3* has a ligand that touches its Ru only by another atom than the usual C, which is 2.82 Å away.", "rev-vdW-DF2": 0.0, "r²SCAN+rVV10": -0.02, "optB88-vdW": 0.08, "RPBE": 0.15}, {"member": "Ru(10-15)", "rev-vdW-DF2": -0.48, "r²SCAN+rVV10": -0.61, "optB88-vdW": -0.38, "RPBE": -0.42}, {"member": "RuAl(100)", "rev-vdW-DF2": -0.75, "r²SCAN+rVV10": -0.66, "optB88-vdW": -0.77, "RPBE": -0.97}, {"member": "RuAl(110)", "note": "Ru(CH2C(CH)CH2)(CO)3* has a ligand that touches its Ru only by another atom than the usual C, which is 2.57 Å away.", "rev-vdW-DF2": 0.38, "r²SCAN+rVV10": 0.34, "optB88-vdW": 0.39, "RPBE": 0.21}], "agreement": {"margin": 0.05, "all methods but RPBE": {"on_each_member's_sign": {"agree": 3, "disagree": 0, "too_close_to_tell": 3}, "on_each_pair's_order": {"agree": 12, "disagree": 0, "too_close_to_tell": 3}}, "all methods": {"on_each_member's_sign": {"agree": 3, "disagree": 0, "too_close_to_tell": 3}, "on_each_pair's_order": {"agree": 12, "disagree": 1, "too_close_to_tell": 2}}, "r²SCAN+rVV10 against rev-vdW-DF2": {"on_each_member's_sign": {"agree": 4, "disagree": 0, "too_close_to_tell": 2}, "on_each_pair's_order": {"agree": 12, "disagree": 0, "too_close_to_tell": 3}, "mean_difference": -0.0183, "mean_absolute_difference_as_percent_of_the_mean_size": 17.0, "mean_absolute_difference_in_changes_between_members_as_percent_of_their_mean_size": 17.3}, "optB88-vdW against rev-vdW-DF2": {"on_each_member's_sign": {"agree": 3, "disagree": 0, "too_close_to_tell": 3}, "on_each_pair's_order": {"agree": 13, "disagree": 0, "too_close_to_tell": 2}, "mean_difference": 0.0383, "mean_absolute_difference_as_percent_of_the_mean_size": 18.1, "mean_absolute_difference_in_changes_between_members_as_percent_of_their_mean_size": 13.6}, "RPBE against rev-vdW-DF2": {"on_each_member's_sign": {"agree": 4, "disagree": 0, "too_close_to_tell": 2}, "on_each_pair's_order": {"agree": 13, "disagree": 0, "too_close_to_tell": 2}, "mean_difference": -0.065, "mean_absolute_difference_as_percent_of_the_mean_size": 47.4, "mean_absolute_difference_in_changes_between_members_as_percent_of_their_mean_size": 36.3}}}, {"quantity": "the barrier, as the rise from the reactants to the highest of them, the top and the products, in eV", "methods_and_checks": ["Plane-wave PAW DFT. rev-vdW-DF2 made the structures and vibrations, from starts that learned potentials proposed, and r²SCAN+rVV10, optB88-vdW and RPBE are single points on those structures. optB88-vdW is close kin to rev-vdW-DF2, so their agreement shows little, and RPBE has no dispersion, so it binds large fragments too weakly. A star marks what is adsorbed. Each fragment is alone in its cell on a clean face, where a film that grows is crowded and rough. Energies are electronic, with no zero-point energy unless they say so. Against 15 barriers of small molecules on Ru, Rh, Ir and NiAl, derived from measurements (three are those of functionals that match molecular beams, one of them RPBE), the mean absolute error was 0.41 eV (46% of the mean size) in rev-vdW-DF2, 0.50 (55%) in r²SCAN+rVV10, 0.35 (39%) in optB88-vdW and 0.16 (18%) in RPBE. On average rev-vdW-DF2 put the 7 from the gas 0.56 eV (77%) too low, the 5 splittings on the surface 0.29 eV (31%) too low and the 3 recombinations 0.28 eV (22%) too high. In rev-vdW-DF2, 29 differences between them of over 0.2 eV (0.87 on average) were 58% off, and 86% had the right sign. So rev-vdW-DF2 missed our pass mark (0.2 eV and 25%, with differences under 50% off and 85% right in sign). RPBE met it. Trends between faces are barely tested. No measured case had a halogen, a precursor or a large ligand, or was on Mo or a silicide. In all 26 whole reactions that were checked against tabulated enthalpies (of metal halides, carbonyls and RuO₄), all four methods put the way from the gaseous precursor to the film too far uphill, by a mean 1.6 to 1.9 eV a molecule (47% to 57% of the mean size). Their spread doesn't show this error, and how it's shared among the steps is unknown."], "members": [{"member": "CsCl-type RuSi(110)", "rev-vdW-DF2": 0.91, "r²SCAN+rVV10": 0.83, "optB88-vdW": 1.0, "RPBE": 0.88}, {"member": "Ru(0001)", "note": "On the lowest proposed path DFT couldn't converge this step's saddle, so the barrier is only an estimate, which may be too high or too low. Ru(CH2C(CH)CH2)(CO)3* has a ligand that touches its Ru only by another atom than the usual C, which is 2.76 Å away. Ru(CO)3* has a ligand that touches its Ru only by another atom than the usual C, which is 2.60 Å away.", "rev-vdW-DF2": 0.51, "r²SCAN+rVV10": 0.59, "optB88-vdW": 0.41, "RPBE": 0.17}, {"member": "Ru(10-11)", "note": "Ru(CO)3* has a ligand that touches its Ru only by another atom than the usual C, which is 2.82 Å away.", "rev-vdW-DF2": 0.5, "r²SCAN+rVV10": 0.52, "optB88-vdW": 0.47, "RPBE": 0.33}, {"member": "Ru(10-15)", "rev-vdW-DF2": 0.42, "r²SCAN+rVV10": 0.36, "optB88-vdW": 0.48, "RPBE": 0.58}, {"member": "RuAl(100)", "rev-vdW-DF2": 0.45, "r²SCAN+rVV10": 0.5, "optB88-vdW": 0.42, "RPBE": 0.35}, {"member": "RuAl(110)", "note": "Ru(CH2C(CH)CH2)(CO)3* has a ligand that touches its Ru only by another atom than the usual C, which is 2.57 Å away. ", "rev-vdW-DF2": 0.73, "r²SCAN+rVV10": 0.75, "optB88-vdW": 0.7, "RPBE": 0.66}], "agreement": {"margin": 0.05, "all methods but RPBE": {"on_each_member's_sign": {"agree": 6, "disagree": 0}, "on_each_pair's_order": {"agree": 9, "disagree": 3, "too_close_to_tell": 3}}, "all methods": {"on_each_member's_sign": {"agree": 6, "disagree": 0}, "on_each_pair's_order": {"agree": 9, "disagree": 5, "too_close_to_tell": 1}}, "r²SCAN+rVV10 against rev-vdW-DF2": {"on_each_member's_sign": {"agree": 6, "disagree": 0}, "on_each_pair's_order": {"agree": 12, "disagree": 0, "too_close_to_tell": 3}, "mean_difference": 0.005, "mean_absolute_difference_as_percent_of_the_mean_size": 8.8, "mean_absolute_difference_in_changes_between_members_as_percent_of_their_mean_size": 34.2}, "optB88-vdW against rev-vdW-DF2": {"on_each_member's_sign": {"agree": 6, "disagree": 0}, "on_each_pair's_order": {"agree": 9, "disagree": 1, "too_close_to_tell": 5}, "mean_difference": -0.00667, "mean_absolute_difference_as_percent_of_the_mean_size": 9.7, "mean_absolute_difference_in_changes_between_members_as_percent_of_their_mean_size": 37.0}, "RPBE against rev-vdW-DF2": {"on_each_member's_sign": {"agree": 6, "disagree": 0}, "on_each_pair's_order": {"agree": 9, "disagree": 3, "too_close_to_tell": 3}, "mean_difference": -0.0917, "mean_absolute_difference_as_percent_of_the_mean_size": 24.7, "mean_absolute_difference_in_changes_between_members_as_percent_of_their_mean_size": 89.4}}}]}